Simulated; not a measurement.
{"material": "amorphous SiO₂/largely crystalline HfO₂ with an oxide layer of 50% Ba and 50% Po", "family": "dipole layers between amorphous silica and largely crystalline hafnia", "design": {"dopant": "Ba", "codopant": "Po", "share": 50}, "added_cations_1e14_per_cm2": {"Ba": 3.63, "Po": 3.63}, "method": "Learned potentials made this structure. NEP89 quenched the two films, and PET-MAD relaxed them, and then, with every mass set to 25 u, melted the middle of the stack at 5000 K, held it at 3200 K for 4.5 ps, cooled it to 1400 K in 9 ps and then to 100 K, and relaxed it. r²SCAN at 500 eV (PAW, Γ point, dipole correction) then relaxed it for up to 12 steps, towards 0.12 eV/Å. Atoms tagged 0 stayed where the potentials put them, and those tagged 2 moved as one body. The undoped stacks' and crystalline oxides' values were calculated beforehand in the DFT code, with the same PAW files. A threshold shift is the vacuum step of a blank, which is the same stack with a layer of HfO₂, less this stack's.", "check_against_measurements": "This method missed its check: for six elements, differences between mean shifts were 0.32 V off, where 0.25 was allowed and predicting no change gives 0.44. That supports a large change's direction, and not its size. The other quantities are unchecked. No measured shift was compared for Ba. No measured shift was compared for Po.", "limits": "There is no silicon channel, gate metal or fixed charge, and the layer was put at the interface by hand. The potentials have no explicit long-range electrostatics. PET-MAD's energies favour large dipoles more than r²SCAN's do, so it probably exaggerates differences between layers. The slab's free faces can set its gap. The melt's height is fixed by an assumed volume for each oxide, which the added thickness mostly repeats.", "note": "This is one small glass. Its step scatters from glass to glass by 0.6 to 1.2 V, depending on the layer, so only the mean of many is a prediction. A state's shares are as the DFT code divides it among the atoms, and another division would give other shares.", "zero_of_the_shifts": "The blank only adds HfO₂ to HfO₂, which should shift nothing, yet its vacuum step lies 0.26 ± 0.05 V from that of the stack with no layer, for an unknown cause. So the zero of these shifts is unsure by about that much, and those from the blank were mostly more negative than the measured ones.", "threshold_shift_of_all_cells_V": {"mean": -1.152, "standard_error": 0.073, "cells": 127, "mean_from_the_stack_with_no_layer": -0.888}, "r2SCAN": {"vacuum_step_hafnia_less_silica_eV": -0.883, "slab_gap_eV": 2.793, "highest_filled_state_shares": {"O": 0.92, "Si": 0.05, "Hf": 0.0, "Po": 0.0, "Ba": 0.03}, "lowest_empty_state_shares": {"O": 0.48, "Si": 0.02, "Hf": 0.04, "Po": 0.46, "Ba": 0.0}, "threshold_shift_V": -0.499, "largest_force_left_eV_per_angstrom": 0.109, "dopants": {"Ba": {"effective_coordination_number": 6.63, "oxygen_bond_angstrom": 2.79, "share_of_its_oxygens_on_Si": 0.64, "share_of_its_oxygens_on_Hf": 0.32}, "Po": {"effective_coordination_number": 3.43, "oxygen_bond_angstrom": 2.051, "share_of_its_oxygens_on_Si": 0.43, "share_of_its_oxygens_on_Hf": 0.36}}, "Si_O_Si_bridges": 41, "oxygens_on_one_Si": 14, "O_O_bonds": 0}, "structure_from_the_learned_potentials": {"cell_angstrom": [10.5, 10.5, 30.0], "elements": "O O O O O O O O Si O Si O O O Si O Si O O Si O Si O O Si Si Si O O O Si O O O Si O Si O O O Si O O O O O O O O Si Si Si Si O Si O O O O Si O O Si O Si O Si O O O Si Si Hf O O Hf Hf O O O O Hf O O O O O Hf O Hf O O O O Hf O O Hf O Hf O Hf O O O O O O Hf O O O O Hf Hf Hf O Hf O O Hf O O O Hf O Hf O O O Hf Hf O O Hf O Hf O O O Hf O Hf O O Po Ba O O O O Ba Po Ba O O O O Po Po O Ba O O", "tags": "00101010110110110010100000011110010101010110100010100010111100111010101121212222121221211112112121121212221122221211212211212212212211211112121111111111111111111111", "positions_angstrom": [[5.346, 7.885, 5.75], [6.791, 5.822, 6.15], [7.962, 1.954, 10.563], [0.037, 2.566, 6.966], [6.297, 5.997, 12.354], [3.437, 4.273, 8.385], [9.309, 7.619, 10.28], [1.665, 0.792, 5.998], [4.184, 8.866, 11.797], [8.195, 4.093, 12.794], [1.586, 2.216, 6.76], [7.427, 4.91, 10.328], [0.897, 8.967, 11.025], [2.336, 8.826, 7.496], [8.266, 0.704, 9.671], [1.871, 3.854, 10.23], [7.77, 0.373, 6.598], [4.191, 5.452, 6.126], [9.763, 2.43, 14.224], [1.474, 7.513, 7.972], [5.774, 3.469, 12.018], [8.383, 5.905, 6.42], [7.542, 0.557, 8.194], [5.347, 9.317, 7.946], [9.937, 8.491, 6.21], [5.214, 8.133, 9.061], [2.143, 9.734, 6.135], [0.256, 3.763, 12.244], [5.549, 8.752, 12.65], [4.146, 8.436, 10.209], [0.229, 10.452, 11.02], [5.153, 6.782, 8.145], [8.458, 3.424, 8.285], [2.969, 2.162, 13.01], [2.932, 2.97, 9.2], [3.793, 10.442, 11.848], [5.375, 6.476, 6.548], [7.694, 9.919, 10.523], [8.534, 5.994, 8.045], [3.116, 7.831, 12.459], [9.028, 3.075, 6.787], [8.134, 8.287, 12.407], [9.994, 4.751, 9.778], [8.937, 9.77, 6.299], [0.744, 6.129, 11.524], [9.098, 7.178, 5.673], [3.725, 9.862, 5.694], [1.899, 6.135, 7.193], [9.789, 10.399, 12.371], [8.52, 4.809, 9.155], [7.89, 8.335, 10.765], [2.922, 4.879, 6.954], [5.168, 9.394, 6.318], [10.449, 7.977, 7.664], [9.23, 9.121, 13.31], [0.84, 8.941, 5.431], [6.614, 7.783, 9.926], [9.906, 0.33, 9.675], [1.448, 0.99, 11.201], [0.585, 4.598, 10.909], [6.382, 10.398, 5.884], [2.355, 1.893, 8.146], [0.402, 7.473, 10.633], [3.7, 2.15, 10.37], [6.929, 4.537, 11.848], [8.192, 1.866, 6.09], [2.98, 1.321, 11.634], [2.261, 3.598, 6.162], [1.512, 7.123, 9.494], [8.988, 4.465, 5.935], [9.657, 3.861, 13.46], [0.497, 2.897, 17.834], [3.788, 2.437, 24.144], [3.822, 6.422, 19.047], [2.499, 4.19, 24.514], [7.478, 5.794, 20.409], [1.123, 4.189, 23.044], [0.001, 9.439, 22.748], [7.78, 5.932, 22.554], [7.775, 9.434, 22.553], [2.054, 3.221, 18.315], [3.785, 9.437, 24.145], [8.668, 9.774, 14.634], [5.254, 5.938, 22.746], [4.939, 7.687, 24.565], [6.561, 6.106, 18.667], [2.527, 9.437, 22.562], [3.57, 10.378, 17.649], [4.171, 9.005, 19.953], [1.047, 5.258, 15.736], [1.945, 3.477, 15.184], [7.745, 7.686, 24.506], [6.335, 0.749, 20.871], [7.394, 6.841, 15.159], [1.122, 7.69, 23.046], [8.931, 0.442, 20.228], [2.494, 0.687, 24.516], [2.336, 9.487, 20.434], [2.938, 0.73, 15.991], [3.791, 5.937, 24.142], [1.123, 7.363, 16.141], [6.374, 4.188, 23.039], [2.803, 5.455, 16.846], [10.185, 7.69, 24.569], [4.941, 4.188, 24.567], [2.497, 7.69, 24.518], [1.294, 0.68, 20.985], [5.358, 0.721, 17.831], [9.033, 9.437, 24.137], [2.53, 5.941, 22.561], [0.003, 2.439, 22.748], [5.249, 9.439, 22.749], [6.658, 4.055, 20.934], [9.035, 2.438, 24.138], [8.055, 9.188, 20.461], [2.087, 2.448, 20.346], [4.937, 0.688, 24.569], [5.502, 1.832, 19.475], [7.744, 0.69, 24.502], [10.184, 0.688, 24.566], [2.371, 7.328, 17.793], [9.948, 5.036, 14.525], [7.746, 4.19, 24.515], [9.064, 7.381, 20.363], [6.366, 0.689, 23.037], [7.777, 2.446, 22.554], [0.213, 6.035, 20.387], [0.006, 5.94, 22.753], [10.188, 4.186, 24.568], [1.884, 9.222, 18.423], [1.12, 0.689, 23.044], [9.035, 5.936, 24.14], [7.384, 2.444, 18.848], [0.378, 1.617, 16.794], [6.369, 7.689, 23.036], [4.017, 3.254, 19.998], [5.46, 7.855, 18.963], [0.943, 6.265, 18.647], [10.482, 8.05, 13.47], [2.529, 2.435, 22.562], [3.682, 4.541, 18.422], [5.251, 2.439, 22.748], [8.558, 2.446, 20.386], [1.249, 4.261, 20.922], [5.092, 3.63, 17.38], [5.787, 6.969, 14.085], [7.115, 1.229, 12.735], [6.469, 7.669, 20.884], [5.026, 4.877, 14.714], [10.369, 4.195, 17.114], [7.12, 9.042, 18.708], [8.409, 0.119, 16.984], [4.801, 2.989, 15.406], [3.552, 4.754, 12.32], [2.091, 6.116, 14.12], [6.704, 2.459, 15.268], [1.266, 7.786, 20.927], [9.138, 4.659, 20.149], [1.87, 8.089, 14.205], [1.278, 1.635, 14.813], [4.2, 8.434, 17.276], [7.749, 4.662, 16.614], [10.424, 2.441, 19.289], [3.244, 0.893, 19.42]]}, "structure_after_r2SCAN": {"cell_angstrom": [10.5, 10.5, 30.0], "elements": "O O O O O O O O Si O Si O O O Si O Si O O Si O Si O O Si Si Si O O O Si O O O Si O Si O O O Si O O O O O O O O Si Si Si Si O Si O O O O Si O O Si O Si O Si O O O Si Si Hf O O Hf Hf O O O O Hf O O O O O Hf O Hf O O O O Hf O O Hf O Hf O Hf O O O O O O Hf O O O O Hf Hf Hf O Hf O O Hf O O O Hf O Hf O O O Hf Hf O O Hf O Hf O O O Hf O Hf O O Po Ba O O O O Ba Po Ba O O O O Po Po O Ba O O", "tags": "00101010110110110010100000011110010101010110100010100010111100111010101121212222121221211112112121121212221122221211212211212212212211211112121111111111111111111111", "positions_angstrom": [[5.346, 7.885, 5.75], [6.791, 5.822, 6.15], [7.998, 1.976, 10.542], [0.037, 2.566, 6.966], [6.179, 6.025, 12.297], [3.437, 4.273, 8.385], [9.294, 7.65, 10.254], [1.665, 0.792, 5.998], [4.145, 8.884, 11.782], [8.12, 4.184, 12.795], [1.586, 2.216, 6.76], [7.425, 4.946, 10.316], [0.859, 8.961, 11.119], [2.336, 8.826, 7.496], [8.271, 0.71, 9.664], [1.863, 3.854, 10.243], [7.77, 0.373, 6.598], [4.191, 5.452, 6.126], [9.657, 2.53, 14.237], [1.474, 7.513, 7.972], [5.737, 3.49, 11.951], [8.383, 5.905, 6.42], [7.542, 0.557, 8.194], [5.347, 9.317, 7.946], [9.937, 8.491, 6.21], [5.214, 8.133, 9.061], [2.143, 9.734, 6.135], [0.192, 3.786, 12.237], [5.509, 8.792, 12.655], [4.143, 8.462, 10.196], [0.193, 10.456, 11.05], [5.153, 6.782, 8.145], [8.458, 3.424, 8.285], [2.944, 2.186, 13.004], [2.932, 2.97, 9.2], [3.748, 10.454, 11.852], [5.375, 6.476, 6.548], [7.66, 9.941, 10.506], [8.534, 5.994, 8.045], [3.105, 7.84, 12.451], [9.028, 3.075, 6.787], [8.067, 8.293, 12.368], [10.002, 4.764, 9.756], [8.937, 9.77, 6.299], [0.708, 6.145, 11.515], [9.098, 7.178, 5.673], [3.725, 9.862, 5.694], [1.899, 6.135, 7.193], [9.725, 10.431, 12.371], [8.52, 4.809, 9.155], [7.871, 8.358, 10.741], [2.922, 4.879, 6.954], [5.168, 9.394, 6.318], [10.449, 7.977, 7.664], [9.076, 9.191, 13.312], [0.84, 8.941, 5.431], [6.606, 7.79, 9.91], [9.901, 0.295, 9.676], [1.409, 0.995, 11.228], [0.566, 4.607, 10.905], [6.382, 10.398, 5.884], [2.355, 1.893, 8.146], [0.377, 7.488, 10.629], [3.676, 2.133, 10.366], [6.87, 4.585, 11.815], [8.192, 1.866, 6.09], [2.943, 1.339, 11.642], [2.261, 3.598, 6.162], [1.509, 7.173, 9.506], [8.988, 4.465, 5.935], [9.584, 3.944, 13.445], [0.383, 3.029, 17.779], [3.715, 2.601, 23.991], [3.803, 6.61, 18.939], [2.426, 4.354, 24.361], [7.433, 5.952, 20.261], [1.049, 4.352, 22.891], [-0.073, 9.603, 22.594], [7.707, 6.096, 22.4], [7.701, 9.598, 22.4], [1.952, 3.366, 18.191], [3.711, 9.601, 23.992], [8.386, 9.939, 14.515], [5.18, 6.102, 22.593], [4.865, 7.851, 24.412], [6.56, 6.298, 18.503], [2.453, 9.601, 22.408], [3.542, 10.526, 17.577], [4.137, 9.234, 19.736], [0.997, 5.357, 15.721], [1.869, 3.576, 15.147], [7.671, 7.85, 24.352], [6.241, 1.039, 20.706], [7.294, 7.023, 15.024], [1.048, 7.854, 22.893], [8.832, 0.618, 20.161], [2.42, 0.851, 24.363], [2.294, 9.646, 20.309], [2.806, 0.849, 15.944], [3.717, 6.101, 23.989], [1.101, 7.5, 16.059], [6.3, 4.352, 22.886], [2.823, 5.609, 16.701], [10.112, 7.854, 24.416], [4.867, 4.351, 24.414], [2.423, 7.854, 24.364], [1.239, 0.816, 20.828], [5.292, 0.97, 17.645], [8.96, 9.601, 23.984], [2.457, 6.105, 22.408], [-0.071, 2.603, 22.595], [5.176, 9.603, 22.596], [6.602, 4.192, 20.743], [8.962, 2.602, 23.984], [8.03, 9.343, 20.308], [2.001, 2.603, 20.238], [4.863, 0.852, 24.416], [5.402, 2.111, 19.323], [7.67, 0.854, 24.349], [10.11, 0.852, 24.413], [2.377, 7.505, 17.673], [9.903, 5.137, 14.48], [7.673, 4.354, 24.362], [9.019, 7.532, 20.183], [6.293, 0.853, 22.884], [7.704, 2.61, 22.401], [0.174, 6.188, 20.237], [-0.068, 6.104, 22.6], [10.114, 4.35, 24.415], [1.856, 9.37, 18.3], [1.046, 0.852, 22.891], [8.961, 6.1, 23.987], [7.335, 2.609, 18.665], [0.248, 1.751, 16.745], [6.296, 7.853, 22.883], [3.897, 3.468, 19.938], [5.45, 8.029, 18.821], [1.007, 6.327, 18.517], [10.301, 8.126, 13.595], [2.455, 2.599, 22.409], [3.547, 4.733, 18.372], [5.177, 2.603, 22.595], [8.431, 2.617, 20.268], [1.181, 4.427, 20.78], [5.021, 3.766, 17.44], [5.685, 7.032, 13.997], [7.034, 1.279, 12.697], [6.414, 7.838, 20.723], [5.107, 4.846, 14.723], [10.258, 4.32, 17.045], [7.059, 9.253, 18.574], [7.915, 0.565, 16.808], [4.752, 3.036, 15.497], [3.514, 4.73, 12.373], [1.974, 6.173, 14.04], [6.616, 2.453, 15.309], [1.214, 7.95, 20.764], [9.082, 4.834, 20.001], [1.74, 8.122, 14.106], [1.146, 1.752, 14.835], [4.183, 8.595, 17.111], [7.67, 4.879, 16.491], [10.331, 2.597, 19.235], [3.223, 1.099, 19.299]]}, "run_times": ["melt and quench of 2 cells with the learned potential PET-MAD, 64 runs (164 atoms): 2,503 to 6,316 s each on 4 vCPUs (AMD EPYC, Intel Xeon).", "r²SCAN relaxation, 127 runs (164 atoms): 469 to 2,619 s each on 16 vCPUs (AMD EPYC, Intel Xeon).", "HSE06 single point, 4 runs (164 atoms): 750 to 1,124 s each on 16 vCPUs (AMD EPYC, Intel Xeon)."]}